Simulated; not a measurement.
{"formula": "FeNbO3F", "space_group": "P2_1/m", "property": "effective masses", "method": {"name": "r²SCAN+U without spin–orbit coupling or phonons, as the bare bands' conductivity masses, averaged over each edge's carriers at 300 K", "program": "The DFT code and BoltzTraP2 26.3.1"}, "notes": ["A carrier's mass is the harmonic mean over directions.", "The distance to the next band is the least at one k-point, among the states within 0.1 eV of the edge.", "The moments are held in their order, which a real crystal may have lost at 300 K. Another order, even of nearly the same energy, can halve or double a heavy mass.", "Values are capped at 50 mₑ. A heavier mass is only rough, and the interpolation's noise can make it far too light.", "These masses can depend strongly on the U, and with the same U two codes differed by a quarter in one of our tests. Real carriers in such a crystal may hop as small polarons, which are left out.", "The remaining notes are on the crystal's structure and ground state.", "In our tests on oxides, the gap in r²SCAN with a U missed measured ones by 0.5 eV on average, and was about as often too wide as too narrow.", "r²SCAN+U can choose the wrong magnetic order, or give one to a crystal that really has none."], "caution": "Some of these results are doubtful; see the notes after them.", "values": {"electron_mass_mₑ": 3.2, "electron_masses_by_direction_mₑ": {"along b": 1.1, "at 6° from [101]": "over 50", "at 9° from [10−1]": "over 50"}, "electron_density_of_states_mass_mₑ": 6.6, "effective_density_of_conduction_states_at_300_K_per_cm3": 4.2e+20, "distance_to_the_next_conduction_band_of_its_spin_eV": 0.12, "hole_mass_mₑ": 43, "hole_masses_by_direction_mₑ": {"along b": 15, "at 6° from [101]": "over 50", "at 4° from [10−1]": "over 50"}, "hole_density_of_states_mass_mₑ": 24, "effective_density_of_valence_states_at_300_K_per_cm3": 3e+21, "distance_to_the_next_valence_band_of_its_spin_eV": 0.0}, "structure": {"cell": {"a": 6.462, "b": 3.692, "c": 6.758, "beta": 111.6}, "sites": [["Fe", "2e", 0.1399, 0.25, 0.1978], ["Nb", "2e", 0.3297, 0.25, 0.78], ["O", "2e", 0.0936, 0.25, 0.8852], ["O", "2e", 0.1884, 0.25, 0.4995], ["O", "2e", 0.581, 0.25, 0.1406], ["F", "2e", 0.6473, 0.25, 0.7534]], "relaxed_in": "r²SCAN+U (U = 2.5 eV on Fe)", "starting_structure": "a calculated one from the Open Quantum Materials Database"}, "ground_state": {"method": "r²SCAN+U", "program": "dft", "energy_above_hull_meV_per_atom": 26, "magnetic_order": "antiferromagnetic"}, "notes_on_the_results": {"notes": ["Electrons: 1.09 mₑ along b, 110 at 6° from [101] and 170 at 9° from [10−1], with a harmonic mean of 3.22. Their density-of-states mass, with all bands and valleys, is 6.57 mₑ. At the edge's own wavevector, the next band of its spin lies 0.17 eV higher. Among the states within 0.1 eV of the edge, that vertical distance falls to about 0.12 eV.", "Holes: 14.8 mₑ along b, 680 at 6° from [101] and 1400 at 4° from [10−1], with a harmonic mean of 43.1. Their density-of-states mass, with all bands and valleys, is 24.1 mₑ. At the edge's own wavevector, the next band of its spin lies 0.15 eV lower. Among the states within 0.1 eV of the edge, that vertical distance falls to zero.", "The magnetic cell is twice as large as the crystal's primitive cell. That folds the bands, so the next band can be the same one, brought from another wavevector.", "The remaining notes are on the crystal's structure and ground state.", "The crystal's relaxation began in space group P-1 with 12 atoms in the primitive cell, and ended within 0.03 Å of the higher symmetry of space group P2_1/m."], "on_the_method": {"known_error": "We have no test on magnets or on bands as narrow as its electrons' and holes', whose masses depend strongly on the functional and the U, and whose real carriers often hop as small polarons."}}, "run_times": {"this_property": ["r²SCAN+U single point with band energies, 6 runs (24 atoms, 140 k-points, spin-polarised): from 30 s (bands at 2 k-points) to 75 s (bands at 294 k-points) on 16 vCPUs (AMD EPYC), summing to 5.7 min.", "BoltzTraP2, band interpolation and Boltzmann transport (24 atoms, 12 bands, 609 irreducible k-points): 9 s on 4 vCPUs (AMD EPYC).", "Together these used 91 vCPU-minutes."]}}